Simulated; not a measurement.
{"property": "migration barrier of a dopant or an impurity", "host": "GeO2", "host_structure": "rutile", "guest": "Co", "defect": "interstitial Co", "charge": 3, "unpaired_electrons": 0, "choice_of_charge": "A rough first look in r²SCAN tried the charges +3, +2, +1 and 0, and set aside 0, for which it had no lowest form that held its carriers. This one was taken as the lowest of the rest over part of the gap. It needn't be the stable one at a given Fermi level.", "definition": "The highest point of the lowest path that was found on which the guest can travel without end in at least one direction, counted from the defect's lowest form (a form is a relaxed local minimum), at a fixed charge and spin. As for diffusion in equilibrium, the path needn't pass through that form, though a guest that starts there has to get out of it first. The guest may take a host atom's site while that atom stays beside it (within 3.3 Å for the lowest form, unless the path has a lower one, and about 4.7 Å on the way, or 0.3 Å more in the larger cell). It leaves out the energy to form the defect, and any trapping at others.", "method": "Plane-wave PAW DFT in our DFT code, on the host's r²SCAN lattice, with the supercell fixed and all atoms free. Forms were relaxed from many starts and joined by climbing-image elastic bands, in r²SCAN at 420 eV, in 96 sites with one mean-value k-point. The search then went on from its low forms and hops in 288 sites with one mean-value k-point. In all it took 229 relaxations and 200 bands in r²SCAN. r²SCAN's barrier is from single points on the deciding structures, at 520 eV with 2×2×2 k-points. HSE06's adds to each of those the change from r²SCAN to HSE06 in the 96-site cell, where both relaxed the forms and the bands. HSE06 had no search of its own. The barrier has no spin polarisation. Single points at 420 eV, with the searches' k-points, then tested the lowest form and the highest saddle against r²SCAN's triplet and, if that lay under 2.5 eV above, against a start with opposite spins. Warnings about magnetism can come from those. A charged cell has a uniform background, and no correction, which would nearly cancel in a barrier. There is no zero-point, thermal, spin–orbit or added dispersion term.", "known_errors": "Against measured barriers of interstitials, r²SCAN missed 13 in covalent semiconductors, mostly silicon, by 0.11 eV on average (at worst 0.75 too low); 5 of H, Li and He in TiO₂, SnO₂ and In₂O₃ by 0.42 eV on average (at worst 1.15 too low); and 10 loosely measured ones, most in nitrides, by 0.43 eV on average (at worst 1.15 too low). HSE06 did about as well. None was of a halogen or in HfO₂, ZrO₂ or Al₂O₃, and a measured barrier can include trapping or be along a harder direction. The search can miss a lower form or path. A second one, with other random starts and twice the effort, moved 3 of 97 barriers by over 0.1 eV. VASP, on the same structures, came within 0.02 eV of 18 r²SCAN barriers of closed-shell defects in hosts with a gap, on average, and 0.11 at worst.", "doubts": ["Some of these results are doubtful; see the notes after them."], "migration_barrier_eV": {"r2SCAN": 3.0, "HSE06": 2.76}, "r2SCAN_barrier_is_for_travel": "along [1 -1 0]", "directions": {"about": "These are r²SCAN's as relaxed, and those by extent count from form A. Directions and planes are in the conventional cell, and stand for their equivalents, which together may span more dimensions than one path does. All but the lowest had a lighter search, and so are upper bounds.", "r2SCAN_barriers_by_extent_of_travel_eV": {"along [1 -1 0]": 3.0, "in all three dimensions": 3.09}}, "path": {"about": "Structures and energies here are r²SCAN's as relaxed, before the final single points, and energies count from form A. A letter stands for all of a form's copies by symmetry, and a hop may be taken either way. Up to five of the lowest forms are listed, with those on the path. Other atoms than those named may lie well off their sites.", "forms": {"A": {"r2SCAN_energy_eV": 0.0, "is": "Co between the sites. Nearest to the guest are 6 O at 1.80 to 1.93 Å."}, "B": {"r2SCAN_energy_eV": 1.55, "is": "Co on a site of Ge, with a displaced Ge atom 3.2 Å from it. Nearest to the guest are 6 O at 1.88 to 1.93 Å."}, "C": {"r2SCAN_energy_eV": 1.56, "is": "Co on a site of Ge, with a displaced Ge atom 2.4 Å from it. Nearest to the guest are 6 O at 1.81 to 2.07 Å."}, "D": {"r2SCAN_energy_eV": 1.6, "is": "Co on a site of Ge, with a displaced Ge atom 2.7 Å from it. Nearest to the guest are 6 O at 1.84 to 2.06 Å."}, "E": {"r2SCAN_energy_eV": 2.72, "is": "Co between the sites, with a displaced Ge atom 2.9 Å from it. Nearest to the guest are 4 O at 1.77 to 1.86 Å."}}, "hops": [{"hop": 1, "between": ["A", "E"], "largest_moves": "Ge by 1.4 Å and Co by 1.1 Å", "r2SCAN_energies_along_it_eV": [0.0, 0.77, 0.9, 1.76, 2.86, 2.72]}, {"hop": 2, "between": ["E", "E"], "largest_moves": "Ge by 2.3 Å and Co by 1.1 Å", "r2SCAN_energies_along_it_eV": [2.72, 2.88, 3.0, 2.94, 2.97, 2.85, 2.72], "is_the_highest": true}], "a_sequence_of_hops_that_repeats": [1, 2, 1], "at_the_highest_saddle": "Nearest to the guest are 6 O at 1.77 to 2.05 Å.", "in_HSE06": "Its value is from another path than this one, which comes close in r²SCAN."}, "other_spins_with_energies_over_this_lowest_form": [{"unpaired_electrons": 4, "lowest_form_eV": {"r2SCAN_in_the_smaller_cell": 1.3}, "top_of_its_path_eV": {"r2SCAN_in_the_smaller_cell": 1.75}}, {"unpaired_electrons": 2, "lowest_form_eV": {"r2SCAN": 0.76, "HSE06": 0.58}, "top_of_its_path_eV": {"r2SCAN": 1.59, "HSE06": 1.46}}], "r2SCAN_as_relaxed_by_sites_in_the_supercell_eV": {"96": 3.01, "288": 3.0, "96, for the larger cell's form and saddle": 2.94}, "structures": {"about": "The cells are the host's r²SCAN ones. The atoms are those within 4.5 Å of the guest, in Å from it, as r²SCAN relaxed them. The saddle needn't lie beside the lowest form.", "space_group": "P4_2/mnm (136)", "conventional_cell_ang": [[4.41, 0.0, 0.0], [0.0, 4.41, 0.0], [0.0, 0.0, 2.87]], "supercell_ang": [[8.821, 8.821, 8.609], [8.821, -8.821, -8.609], [-8.821, 8.821, -8.609]], "lowest_form": ["Co 0.00 0.00 0.00", "O 0.93 1.54 0.00", "O -0.93 -1.54 0.00", "O 1.23 -0.76 -1.27", "O -1.23 0.76 -1.27", "O 1.23 -0.76 1.28", "O -1.23 0.76 1.28", "Ge 2.52 -0.03 0.00", "Ge -2.52 0.04 0.00", "Ge -0.03 -2.41 -1.45", "Ge -0.03 -2.41 1.45", "Ge 0.03 2.41 -1.45", "Ge 0.03 2.41 1.45", "O 0.88 -3.13 0.00", "O -0.88 3.13 0.00", "O -0.85 -1.39 -2.82", "O 0.85 1.39 -2.82", "O 0.85 1.39 2.82", "O -0.85 -1.39 2.82", "O 3.09 0.86 -1.44", "O -3.09 -0.86 -1.45", "O -3.09 -0.86 1.45", "O 3.09 0.86 1.45", "Ge 2.19 0.04 -2.87", "Ge -2.19 -0.04 -2.87", "Ge 2.19 0.04 2.87", "Ge -2.19 -0.04 2.87", "O 3.60 -1.43 0.00", "O -3.60 1.43 0.00", "O -1.37 -3.64 -1.43", "O 1.37 3.64 -1.43", "O -1.38 -3.64 1.43", "O 1.37 3.64 1.43", "O 0.89 -3.07 -2.86", "O -0.89 3.07 -2.86", "O 0.89 -3.07 2.87", "O -0.89 3.07 2.87"], "highest_saddle": ["Co 0.00 0.00 0.00", "O 0.11 0.04 1.76", "O 0.11 0.04 -1.76", "O 0.36 1.90 0.00", "O 1.97 0.30 0.00", "O -1.98 0.24 0.00", "O 0.36 -2.02 0.00", "Ge -1.42 -1.97 0.00", "Ge 1.44 1.35 1.59", "Ge 1.44 1.35 -1.59", "O -1.84 -1.85 -1.66", "O -1.84 -1.85 1.66", "Ge -0.84 -0.91 -2.97", "Ge -0.84 -0.91 2.97", "O -1.70 2.58 1.45", "O -1.70 2.58 -1.45", "O 2.66 -1.78 -1.45", "O 2.66 -1.78 1.45", "Ge -3.02 1.22 -1.46", "Ge -3.02 1.22 1.46", "Ge -0.92 3.48 0.00", "O -2.20 0.39 2.91", "O -2.20 0.39 -2.91", "Ge 3.56 -0.99 0.00", "O 0.48 -2.30 -2.90", "O 0.48 -2.30 2.90", "O 0.55 2.21 2.96", "O 0.55 2.21 -2.96", "Ge 1.39 -3.15 1.51", "Ge 1.39 -3.15 -1.51", "O 2.29 0.46 -2.95", "O 2.29 0.46 2.95", "O 2.71 2.63 -1.41", "O 2.71 2.63 1.41", "O -2.10 -3.77 0.00", "O -3.83 2.03 0.00", "O 0.01 -0.08 -4.38", "O 0.01 -0.08 4.38", "O 2.12 -3.91 0.00", "O -3.87 -2.27 0.00", "O 0.02 4.27 1.41", "O 0.02 4.27 -1.41"]}, "notes_on_the_results": {"doubts": ["At the highest saddle the closed shell isn't the lowest electronic state. With opposite spins free to part, and no net moment, a single point is lower in r²SCAN by 0.07 eV; in HSE06, on r²SCAN's structure in the smaller cell, by 0.08 eV; in HSE06, at its own highest saddle in the smaller cell, by 0.80 eV. The barrier as calculated is the closed shell's, and so may be too high, though another hop, which wasn't tested, could limit its fall.", "If the spin changes on the way, to 4 unpaired electrons, the barrier in r²SCAN in the smaller cell could be as low as 1.75 eV. The crossing between the spins wasn't calculated.", "If the spin changes on the way, to 2 unpaired electrons, the barrier in r²SCAN could be as low as 1.59 eV. The crossing between the spins wasn't calculated.", "If the spin changes on the way, to 2 unpaired electrons, the barrier in HSE06 could be as low as 1.46 eV. The crossing between the spins wasn't calculated."]}, "warnings_in_any_run_including_those_set_aside": {"cutoff_below_recommended": "The cutoff of 420 eV is below the recommended 500 eV.", "changed_orbitals": "An atom's p, d or f electrons moved to other orbitals or atoms between two SCF runs.", "neb_electronic_states": "The barrier may be based on energies from two different electronic states.", "neb_end_point": "The last end point is at least 0.280 eV higher than another geometry on the same side of the energy maximum, so the barrier from this end point is underestimated.", "changed_spin": "The magnetic moment of an atom or the cell changed by 1.2 Bohr magnetons between two SCF runs.", "lost_moment": "An atom or the cell lost its initial magnetic moment."}, "run_times": ["a first look at one charge, with several r²SCAN relaxations side by side, in our DFT code (97 atoms): 657 s on 16 vCPUs (AMD EPYC).", "a stretch of the search, which is many r²SCAN relaxations and elastic bands, in our DFT code, 12 runs (97 to 289 atoms): 1,271 to 12,230 s each on 16 vCPUs (AMD EPYC).", "r²SCAN single point, in our DFT code, 12 runs (97 atoms): 13 to 59 s each on 16 vCPUs (AMD EPYC).", "r²SCAN single point, at the higher cutoff and on the finer mesh, in our DFT code, 6 runs (289 atoms): 380 to 1,810 s each on 16 vCPUs (AMD EPYC).", "relaxations in r²SCAN and then in HSE06, in our DFT code, 2 runs (97 atoms): 94 to 419 s each on 16 vCPUs (AMD EPYC).", "elastic bands in r²SCAN and then in HSE06, with their ends' relaxations, in our DFT code, 4 runs (97 atoms): 501 to 2,039 s each on 16 vCPUs (AMD EPYC).", "HSE06 single point, in our DFT code, 2 runs (97 atoms): 65 to 133 s each on 16 vCPUs (AMD EPYC).", "r²SCAN single points that test a closed shell against spin-polarised states, in our DFT code (289 atoms): 1,041 s on 16 vCPUs (AMD EPYC).", "r²SCAN and HSE06 single points that test a closed shell against spin-polarised states, in our DFT code, 2 runs (97 atoms): 472 to 542 s each on 16 vCPUs (AMD EPYC).", "a stretch of the search, which is many r²SCAN relaxations and elastic bands, in our DFT code (289 atoms): 5,858 s on 32 vCPUs (AMD EPYC)."]}